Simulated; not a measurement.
{"formula": "Ba2AlGeP", "space_group": "P2_1/m", "property": "band gap", "method": {"name": "HSE06, without phonons or spin–orbit coupling, but for the values that name the coupling", "program": "dft"}, "notes": ["HSE06's band edges were sought on its k-mesh, at points where the ground state's bands lie at or near their edges, and where its own levels pointed to a narrower gap. So a place that symmetry doesn't fix is usually taken from those bands, and is only rough.", "Coordinates of k are in the reciprocal axes of the conventional cell."], "structure": {"cell": {"a": 7.861, "b": 4.367, "c": 9.883, "beta": 107.35}, "sites": [["Ba", "2e", 0.1892, 0.25, 0.4061], ["Ba", "2e", 0.2298, 0.25, 0.9568], ["Al", "2e", 0.5168, 0.25, 0.7373], ["Ge", "2e", 0.6591, 0.25, 0.2999], ["P", "2e", 0.8207, 0.25, 0.8242]], "relaxed_in": "r²SCAN+rVV10", "starting_structure": "a calculated one from the Alexandria database"}, "values": {"band_gap_eV": 0.6, "gap_type": "indirect", "valence_top_at": "Γ", "conduction_bottom_at": "near k = (0.46, 0.45, −0.41)", "least_direct_gap_eV": 0.85, "least_direct_gap_at": "Γ", "band_gap_with_spin_orbit_eV": 0.59}, "ground_state": {"method": "r²SCAN+rVV10", "program": "dft", "energy_above_hull_meV_per_atom": 50, "band_gap_eV": 0.34, "magnetic_order": "none"}, "notes_on_the_results": {"notes": ["The gap with spin–orbit coupling is HSE06's, less the 0.01 eV that the coupling takes from the gap in r²SCAN on this structure."], "on_the_method": {"known_error": "In our tests on 27 semiconductors to which it gave under 1 eV, HSE06 missed the measured gap by 0.2 eV on average."}}, "run_times": {"this_property": ["HSE06 single point with band energies (10 atoms, 50 k-points, bands at 10 k-points): 29 s on 16 vCPUs (AMD EPYC).", "r²SCAN single point, 2 runs (10 atoms): 10 s (32 k-points) and 19 s (120 k-points) on 4 vCPUs (AMD EPYC).", "r²SCAN single point with band energies (10 atoms, 72 k-points, bands at 137 k-points): 13 s on 16 vCPUs (AMD EPYC).", "r²SCAN single point with band energies, 2 runs (10 atoms, 72 k-points): 12 s (bands at 8 k-points) and 16 s (bands at 14 k-points) on 4 vCPUs (AMD EPYC).", "r²SCAN+SOC single point with band energies (10 atoms, 50 k-points, with a search for the band edges over many further k-points): 16 s on 16 vCPUs (AMD EPYC).", "Together these used 19 vCPU-minutes.", "Of these, the runs added for a study of the band edges with spin–orbit coupling (methods run: r²SCAN, r²SCAN+SOC) used 12 vCPU-minutes.", "A calculation may also rest on runs that weren't added for it."]}}